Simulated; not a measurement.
{"formula": "Sn4As3", "space_group": "R-3m", "property": "relaxed structure and ground state", "method": {"name": "r²SCAN+rVV10", "program": "dft", "spin_orbit_shift_from": {"band gap": "r²SCAN+rVV10+SOC", "formation energy": "r²SCAN+rVV10+SOC"}, "in_general": "The crystal is relaxed with density functional theory in a plane-wave PAW code, using r²SCAN+rVV10, with spin. That is r²SCAN, a meta-GGA functional, with the nonlocal rVV10 term for dispersion forces. DFT starts from a learned potential's guess (PET-MAD or PET-OMat) where that lies near the starting structure, and from the starting structure too where the guess goes far. A few collinear magnetic orders are tried wherever a moment survives, and the relaxation keeps the starting symmetry unless such an order lowers it. All this is at 0 K, for perfectly ordered crystals, without zero-point energy, spin–orbit coupling or a Hubbard U."}, "structure": {"cell": {"a": 4.092, "c": 36.103}, "sites": [["Sn", "6c", 0, 0, 0.1357], ["Sn", "6c", 0, 0, 0.289], ["As", "3a", 0, 0, 0], ["As", "6c", 0, 0, 0.4297]], "relaxed_in": "r²SCAN+rVV10", "starting_structure": "a calculated one from the Materials Project", "before_relaxation": {"space_group": "R-3m", "cell": {"a": 4.113, "c": 36.492}, "sites": [["Sn", "6c", 0, 0, 0.1352], ["Sn", "6c", 0, 0, 0.2891], ["As", "3a", 0, 0, 0], ["As", "6c", 0, 0, 0.43]]}}, "values": {"volume_Å3_per_atom": 24.93, "density_g_per_cm3": 6.66, "formation_energy_eV_per_atom": -0.087, "cohesive_energy_eV_per_atom": 3.38, "band_gap_eV": 0.0, "formation_energy_with_spin_orbit_eV_per_atom": -0.081, "band_gap_with_spin_orbit_eV": 0.0, "magnetic_order": "none"}, "measured": ["Measured at an unlisted temperature: a = 4.083 Å and c = 36.002 Å (Philosophical Magazine, Serie 7 20, 913, 1935; COD 1010003). Cells that old were often given in kX units, and so may be 0.2% too short. The relaxed volume is 0.7% larger. Only the cell is compared, since that entry's coordinates are uncertain."], "notes_on_the_results": {"notes": ["Relaxed Sn₄As₃: space group R-3m, 7 atoms in the primitive cell, 24.93 Å³ per atom, 6.66 g/cm³", "Neighbours: Sn1 has 3 As at 2.76 Å and 3 Sn at 3.25 Å. Sn2 has 6 As (3 at 2.85 and 3 at 3.02 Å) [SnAs₆ octahedron, angles 85 to 92°]. As1 has 6 Sn at 2.85 Å. As2 has 6 Sn (3 at 2.76 and 3 at 3.02 Å).", "Formation energy: −0.087 eV per atom, from grey Sn (space group Fd-3m) and grey As (space group R-3m).", "Magnetism: no moments survive from a start with parallel spins.", "Band gap (r²SCAN+rVV10): none, so it is a metal. The density of states at the Fermi level, averaged over about 0.1 eV, is 0.26 per eV per atom.", "In r²SCAN+rVV10 it is a metal with spin–orbit coupling and without it. The coupling hardly changes the density of states at the Fermi level.", "In r²SCAN+rVV10 the coupling raises the formation energy by 0.006 eV per atom, to −0.081."]}, "run_times": {"this_calculation": ["The learned potential PET-MAD, first guess at the structure, which DFT may not use (7 atoms): 8 s on 4 vCPUs (AMD EPYC).", "r²SCAN+rVV10 single point, 3 runs (7 atoms): from 18 s (196 k-points, light settings) to 28 s (64 k-points, spin-polarised) on 4 vCPUs (Intel Xeon), summing to 72 s.", "r²SCAN+rVV10 relaxation, 2 runs (7 atoms): 9 s (675 k-points, 5 steps) and 38 s (256 k-points, 6 steps) on 16 vCPUs.", "r²SCAN+rVV10 single point with band energies (7 atoms, 338 k-points, bands at 140 k-points): 61 s on 16 vCPUs (Intel Xeon).", "r²SCAN+rVV10 single point with density of states (7 atoms, 98 k-points, 784-point k-mesh for the density of states): 28 s on 4 vCPUs (Intel Xeon).", "r²SCAN+rVV10+SOC single point with density of states (7 atoms, 98 k-points, 784-point k-mesh for the density of states): 23 s on 16 vCPUs (AMD EPYC).", "Together these used 42 vCPU-minutes."]}}